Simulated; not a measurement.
{"step": "HCOOH* → HCO* + OH*", "covered_by": "(EtCp)*, 3 in the cell, or 1.9 a nm²", "abbreviations": {"EtCp": "ethylcyclopentadienyl, C7H9"}, "face": "Ru(0001)", "about": "Part of a network of reactions for the thermal atomic layer deposition of Ru on itself. The slab was cut from the crystal at rev-vdW-DF2's lattice (a = 2.711, c = 4.276 Å), and is 6.4 Å thick, with its lowest 50% of atoms held. In rev-vdW-DF2's tests of this slab with Cl, CO and an adatom, a finer k-mesh than the energies' moved an energy of adsorption by up to 0.01 eV (0.5%), a wider cell (where the site was the same) by 0.01 eV (0.6%), and more held layers by 0.07 eV (3.3%), where the percentages are of those energies' mean size.", "method": "Plane-wave PAW DFT in our DFT code. rev-vdW-DF2 made the structures and vibrations, from starts that learned potentials proposed, and r²SCAN+rVV10, optB88-vdW and RPBE are single points on those structures. optB88-vdW is close kin to rev-vdW-DF2, so their agreement shows little. RPBE has no dispersion, so it binds large fragments too weakly, to the slab and to each other. A star marks what is adsorbed. Energies are electronic, with no zero-point energy unless they say so. PET-MAD ran with D3 dispersion. The slab is Ru100, with its lowest 50 atoms held, in a cell of 1.59 nm² by 25 Å, with a dipole correction. Its k-mesh is 2×2 shifted for structures and 3×3 shifted for energies, which are extrapolated from a Gaussian smearing of 0.2 eV. Each energy had a search for lower electronic states. rev-vdW-DF2's also tested for a magnet, and the other methods have spin only where it found one. In a bond or a structure the slab's atoms are marked (s) and the layer's (l), and z is from the slab's highest atom under the layer alone. Atoms count as bonded within 1.22 times the sum of their covalent radii plus 0.1 Å, and hollows of different stacking aren't told apart. Wavenumbers are with the slab held still, so by the reduced mass the stretch of a bond to one of its atoms is too low, by up to about half where that atom is much the lighter. The layer is held still too, so the stretch of a heavy atom's bond to one of its light atoms can be several times too low. The layer's copies are spectators, and whatever the equation names is added to them. Every structure has that same count, which stay whole on the slab but are arranged anew, and its energy is taken against the layer alone, as its own search arranged it, which needn't be the lowest way. What is added can squeeze the spectators into the rest of a small cell, which can cost more than on a wide face at this coverage. Only a metal atom that is added, bare or in a complex, may bond to spectators, and not if one of its ligands is their like. Any other bond to one counts as another species, and so as another step. Whether such a layer would form, or last at a process's temperature, isn't tested here. Each reactant and product is at its lowest found, in a cell of its own with the whole layer.", "the_layer_alone_in_rev-vdW-DF2": {"copies_by_their_bonds": {"C to 1 Ru (×4); C to 2 Ru": 2, "C to 1 Ru (×5)": 1}}, "search": "The learned potential PET-MAD began 18 scans and 40 guesses with the bonds half made, tried tops in 96 further arrangements of the spectators, and refined the lowest. DFT tried 2 of its lowest paths, and a lower one may exist. Moves between sites, of the spectators too, are taken to be faster than the step.", "known_errors": ["Against 15 barriers of small molecules on Ru, Rh, Ir and NiAl, derived from measurements (three are those of functionals that match molecular beams, one of them RPBE), the mean absolute error was 0.41 eV (46% of the mean size) in rev-vdW-DF2, 0.50 (55%) in r²SCAN+rVV10, 0.35 (39%) in optB88-vdW and 0.16 (18%) in RPBE. On average rev-vdW-DF2 put the 7 from the gas 0.56 eV (77%) too low, the 5 splittings on the surface 0.29 eV (31%) too low and the 3 recombinations 0.28 eV (22%) too high. In rev-vdW-DF2, 29 differences between them of over 0.2 eV (0.87 on average) were 58% off, and 86% had the right sign. So rev-vdW-DF2 missed our pass mark (0.2 eV and 25%, with differences under 50% off and 85% right in sign). RPBE met it. Trends between faces are barely tested. No measured case had a halogen, a precursor or a large ligand, or was on Mo or a silicide.", "That check is of clean faces. Among spectators only two values were checked, water's binding among O on Ru and CO's barrier to burning among O on Rh (with 0.44 of a layer, against the measured 0.5), and the mean absolute error was 0.18 eV (20% of the mean size) in rev-vdW-DF2, 0.33 (37%) in r²SCAN+rVV10, 0.18 (21%) in optB88-vdW and 0.27 (30%) in RPBE. These are too few for a pass.", "A lower arrangement may exist. A fragment that is no step's reactant has seldom had such a start.", "Of 161 random states and tops on covered faces, a search twice as long from another seed found one lower by over 0.1 eV for 29 (18%), by 1.12 eV at most, and only a higher one for 25. It found one for 1 of the 2 that had none.", "In 14 random cases with no spin in the narrower cells, VASP's r²SCAN+rVV10 gave the saddles' heights over their two ends within 0.008 eV of this program's on average (1.0% of their mean size), and 0.04 eV at worst."], "outcome": "The top is a saddle that was converged on DFT's forces, with a negative curvature along its mode. DFT relaxations from its two sides gave the structures before and after it. Those could stop at 0.05 eV/Å, so either may be a shelf and no true minimum.", "top_above_the_reactants_eV": {"covered": {"rev-vdW-DF2": 0.24, "r²SCAN+rVV10": 0.22, "optB88-vdW": 0.23, "RPBE": 0.55, "range": "0.33 eV, 106% of their mean size (0.02 eV without RPBE)"}, "clean": {"rev-vdW-DF2": 0.26, "r²SCAN+rVV10": 0.23, "optB88-vdW": 0.25, "RPBE": 0.57}}, "top_above_the_free_molecule_eV": {"covered": {"rev-vdW-DF2": -0.51, "r²SCAN+rVV10": -0.7, "optB88-vdW": -0.62, "RPBE": 0.65, "range": "1.35 eV, 218% of their mean size (0.19 eV without RPBE)", "signs": "differ, but only by RPBE's"}, "clean": {"rev-vdW-DF2": -0.58, "r²SCAN+rVV10": -0.79, "optB88-vdW": -0.61, "RPBE": 0.38}}, "top_above_the_products_eV": {"covered": {"rev-vdW-DF2": 0.61, "r²SCAN+rVV10": 0.71, "optB88-vdW": 0.59, "RPBE": 0.3, "range": "0.41 eV, 74% of their mean size (0.12 eV without RPBE)"}, "clean": {"rev-vdW-DF2": 0.77, "r²SCAN+rVV10": 0.88, "optB88-vdW": 0.71, "RPBE": 0.62}}, "reaction_energy_eV": {"covered": {"rev-vdW-DF2": -0.37, "r²SCAN+rVV10": -0.49, "optB88-vdW": -0.37, "RPBE": 0.26, "range": "0.75 eV, 201% of their mean size (0.12 eV without RPBE)", "signs": "differ, but only by RPBE's"}, "clean": {"rev-vdW-DF2": -0.51, "r²SCAN+rVV10": -0.65, "optB88-vdW": -0.46, "RPBE": -0.05}}, "rise_of_the_top_from_the_clean_face_eV": {"rev-vdW-DF2": 0.07, "r²SCAN+rVV10": 0.09, "optB88-vdW": -0.01, "RPBE": 0.27, "range": "0.28 eV, 255% of their mean size (0.10 eV without RPBE)", "signs": "too near zero to tell"}, "rates": {"about": "By transition-state theory, at kT/h over the highest in free energy of the top and the two sides, with no tunnelling, diffusion or count of equivalent paths. Where two fragments meet, a constant is per site, and is to be multiplied by both coverages. The adsorbate's atoms vibrate harmonically on a rigid slab, with imaginary modes and those under 50 cm⁻¹ raised to that, which understates the entropy of what is loosely bound. They leave out the layer's own vibrations and the entropy of its arrangements.", "°C": [200, 300, 400], "forward": {"rev-vdW-DF2_zero_point_change_to_the_top_eV": -0.04, "rev-vdW-DF2_prefactor_over_the_top_at_300_°C_per_s": "1.5e+12", "log10_rate_constant_per_s": {"rev-vdW-DF2": [10.0, 10.4, 10.7], "r²SCAN+rVV10": [10.3, 10.6, 10.9], "optB88-vdW": [10.1, 10.5, 10.8], "RPBE": [6.7, 7.7, 8.4], "range": [3.6, 2.9, 2.5], "range_without_RPBE": [0.3, 0.2, 0.2]}}, "backward": {"rev-vdW-DF2_zero_point_change_to_the_top_eV": 0.02, "rev-vdW-DF2_prefactor_over_the_top_at_300_°C_per_s": "1.8e+12", "log10_rate_constant_per_s": {"rev-vdW-DF2": [5.6, 6.7, 7.5], "r²SCAN+rVV10": [4.5, 5.8, 6.8], "optB88-vdW": [5.7, 6.8, 7.6], "RPBE": [8.9, 9.5, 9.9], "range": [4.4, 3.7, 3.1], "range_without_RPBE": [1.2, 1.0, 0.8]}}, "from_the_gas": {"about": "Of an ideal gas that is trapped at every collision, and then either leaves or takes this step, on 15 sites a nm². It assumes a free way to where the path begins, which may be a ready hole in the layer, so the real chance may be orders of magnitude lower.", "collisions_per_site_and_s_at_10_Pa": [12000.0, 11000.0, 10000.0], "log10_chance_per_collision_if_the_way_in_is_free": {"rev-vdW-DF2": [0.0, -0.3, -0.7], "r²SCAN+rVV10": [0.0, 0.0, -0.1], "optB88-vdW": [0.0, 0.0, -0.2], "RPBE": [-11.4, -10.2, -9.3], "range": [11.4, 10.2, 9.2], "range_without_RPBE": [0.0, 0.3, 0.6]}}}, "in_rev-vdW-DF2": {"apart": {"HCOOH*": "O to 1 Ru", "HCO*": "C to 1 Ru; O to 1 Ru", "OH*": "O to 2 Ru"}, "along_the_path": {"before": {"eV_against_the_top_on_the_structures_mesh": -0.17, "parting_C2–O4_Å": 1.52, "bonded": "O to 1 Ru (×2); C to 1 Ru"}, "top": {"eV_against_the_top_on_the_structures_mesh": 0.0, "parting_C2–O4_Å": 1.97, "bonded": "O to 1 Ru (×2); C to 1 Ru"}, "after": {"eV_against_the_top_on_the_structures_mesh": -0.53, "parting_C2–O4_Å": 3.58, "bonded": "O to 1 Ru; C to 1 Ru; O to 2 Ru"}}, "at_the_top": {"bonds_to_the_slab_Å": {"O1–Ru(s)": [2.13], "C2–Ru(s)": [2.07], "O4–Ru(s)": [2.09]}, "own_bonds_Å": {"O1–C2": 1.29, "C2–H3": 1.11, "O4–H5": 0.98}, "bader_charge_e": -0.85, "bader_charges_e": {"O1": -1.1, "C2": 0.67, "H3": 0.04, "O4": -0.98, "H5": 0.52}, "work_function_eV": {"the_layer_alone": 3.76, "with_it": 3.74}, "wavenumbers_cm-1": "271i 140 161 200 348 372 397 500 663 725 905 1189 1246 2853 3599", "to_the_nearest_spectators_Å": ["O4–H(l) 2.46", "O1–H(l) 2.60", "C2–H(l) 2.88"], "structure_Å": "O1 0.00 0.00 1.93; C2 0.26 -1.26 1.83; H3 0.58 -1.77 2.76; O4 -1.56 -2.02 1.97; H5 -1.99 -1.23 2.35; Ru(s) -0.44 0.42 -0.11; Ru(s) 0.85 -1.93 -0.04; Ru(s) -1.84 -1.95 -0.10; H(l) -1.31 -4.45 2.22; H(l) -1.50 2.05 2.49; H(l) 2.88 -0.16 2.27"}}, "notes": ["Some of the clean face's values are from a cell of another width."], "doubts": ["The barrier to getting through the layer from the gas has no estimate here, and may be what limits this step.", "Some of these results are doubtful; see the notes after them."], "notes_on_the_results": {"doubts": ["In rev-vdW-DF2 2 of 4 starts of HCO* didn't stay as they were. The lowest of those became CO* + H*, 1.17 eV below the given state, which may be short-lived.", "In rev-vdW-DF2 2 of 5 starts of HCO* on the clean face didn't stay as they were. The lowest of those became CO* + H*, 1.00 eV below the given state, which may be short-lived."]}, "run_times": ["a search for a fragment's layers with the learned potential PET-MAD (244 atoms): 4,527 s on 16 vCPUs (AMD EPYC).", "anneals by molecular dynamics, and relaxations with a learned potential, and not DFT (148 atoms): 138 s on one shared H100.", "relaxations with a learned potential, and not DFT (148 atoms): 2 s on one shared H100.", "rev-vdW-DF2 relaxation of a slab in our DFT code, 4 runs (148 atoms): 525 to 856 s each on 16 vCPUs (AMD EPYC).", "rev-vdW-DF2 single point on a slab in our DFT code, with a search for lower electronic states, 4 runs (148 to 153 atoms): 71 to 1,028 s each on 16 vCPUs (AMD EPYC).", "a search for a fragment's poses with the learned potential PET-MAD (105 atoms): 618 s on 16 vCPUs (AMD EPYC).", "a search for a step's saddles with the learned potential PET-MAD, 2 runs (105 to 153 atoms): 1,603 to 3,738 s each on 16 vCPUs (AMD EPYC, Intel Xeon).", "a search for a fragment's poses among spectators with the learned potential PET-MAD (153 atoms): 745 s on 16 vCPUs (Intel Xeon).", "rev-vdW-DF2 search for a saddle and its ends in our DFT code, with the learned potential PET-MAD choosing the steps (153 atoms): 1,595 s on 16 vCPUs (AMD EPYC).", "r²SCAN+rVV10 single point on a slab in our DFT code, with a search for lower electronic states, 2 runs (148 to 153 atoms): 371 to 548 s each on 16 vCPUs (AMD EPYC, Intel Xeon).", "optB88-vdW single point on a slab in our DFT code, with a search for lower electronic states, 2 runs (148 to 153 atoms): 160 to 298 s each on 16 vCPUs (AMD EPYC, Intel Xeon).", "RPBE single point on a slab in our DFT code, with a search for lower electronic states, 2 runs (148 to 153 atoms): 97 to 185 s each on 16 vCPUs (AMD EPYC, Intel Xeon).", "rev-vdW-DF2 force constants of an adsorbate by finite differences in our DFT code (153 atoms): 2,278 s on 16 vCPUs (Intel Xeon)."]}